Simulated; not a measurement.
{"material": "amorphous Zn₅₄Ge₃₀Mg₉Ga₇ oxide", "nominal_atomic_percent": {"Ga": 3.0, "Ge": 12.85, "Mg": 3.85, "O": 57.17, "Zn": 23.13}, "how_its_cells_were_made": "The learned potential PET-MAD-S 1.6 cooled 6 melts of about 99 atoms (starting temperature 3000 to 3700 K) at 67 to 82 K/ps, with its pressure corrected to DFT's, to 45% of their starting temperature, and then to 300 K in a few ps. VASP, in r²SCAN+rVV10 without spin, then relaxed each glass's atoms and volume at 0 K. Springs kept the hot anions from pairing. So fast a quench leaves more disorder than a real glass has, and the composition may really crystallise or unmix.", "cell": "Number 3 of 6. One cell's values scatter about the glass's.", "atoms_in_the_cell": {"Ga": 2, "Ge": 13, "Mg": 4, "O": 56, "Zn": 23}, "structure": {"method": "A learned potential's quench, last relaxed in r²SCAN+rVV10 by our DFT code.", "cubic_cell_side_angstrom": 10.73, "positions_angstrom": {"Ga": [[10.11, 6.86, 7.57], [8.06, 9.11, 3.9]], "Ge": [[1.66, 7.2, 0.46], [6.5, 2.31, 0.95], [10.05, 3.98, 9.66], [0.63, 1.91, 5.91], [6.47, 6.39, 4.91], [8.7, 4.55, 1.58], [10.63, 10.28, 4.07], [5.3, 9.54, 2.65], [0.39, 9.49, 9.65], [5.55, 1.68, 5.89], [1.31, 0.74, 1.26], [3.92, 5.55, 10.25], [0.65, 6.88, 5.13]], "Mg": [[2.63, 3.84, 5.19], [2.53, 9.28, 2.92], [6.32, 6.67, 2.08], [9.42, 4.8, 4.86]], "O": [[6.6, 4.63, 8.57], [9.61, 5.57, 9.01], [7.31, 7.46, 3.78], [7.65, 1.25, 1.71], [4.98, 0.08, 6.31], [5.41, 5.73, 3.61], [10.65, 5.56, 6.28], [9.91, 1.74, 6.87], [7.36, 3.82, 0.62], [1.28, 9.9, 0.49], [7.49, 5.12, 5.53], [10.16, 4.36, 0.66], [7.31, 7.48, 9.71], [3.84, 3.99, 9.47], [9.2, 9.68, 5.21], [6.6, 10.24, 3.63], [3.08, 4.22, 3.12], [1.41, 0.2, 2.94], [9.37, 9.51, 2.57], [2.31, 6.31, 4.83], [4.25, 8.72, 3.83], [3.39, 4.82, 6.86], [5.2, 2.67, 2.04], [8.4, 7.35, 7.01], [4.36, 6.98, 9.33], [2.66, 1.67, 0.58], [3.22, 8.56, 6.85], [1.08, 10.51, 8.4], [0.61, 3.19, 4.64], [5.65, 2.26, 7.58], [8.88, 3.83, 3.14], [9.69, 1.08, 3.91], [4.09, 10.5, 1.88], [2.09, 2.47, 6.67], [10.6, 1.71, 1.27], [9.74, 10.61, 10.04], [10.7, 7.28, 0.82], [5.18, 5.62, 0.75], [5.89, 1.62, 10.21], [2.25, 5.58, 0.12], [7.22, 1.71, 5.35], [8.89, 2.69, 9.35], [0.55, 7.95, 6.55], [5.99, 8.47, 1.45], [0.97, 0.2, 5.44], [9.96, 8.25, 8.99], [0.72, 3.13, 9.13], [0.83, 8.65, 3.95], [8.1, 6.18, 1.32], [4.67, 9.87, 9.51], [2.63, 7.59, 1.86], [1.72, 8.07, 9.64], [10.24, 6.35, 3.87], [7.55, 10.53, 7.88], [4.53, 2.78, 5.03], [5.49, 7.18, 6.11]], "Zn": [[7.13, 2.66, 8.77], [4.71, 9.05, 5.68], [8.52, 0.46, 6.35], [9.12, 7.05, 10.42], [4.24, 0.53, 0.09], [7.47, 5.82, 7.46], [5.08, 3.85, 3.55], [3.24, 3.07, 1.66], [1.54, 9.6, 6.75], [4.9, 4.1, 7.76], [3.37, 8.62, 8.75], [8.08, 8.78, 8.29], [3.49, 6.67, 6.46], [3.15, 6.15, 3.06], [10.35, 1.33, 8.77], [7.77, 1.32, 3.6], [5.71, 0.13, 8.22], [2.28, 3.66, 8.2], [10.28, 7.74, 2.59], [6.74, 5.6, 10.24], [5.67, 8.33, 10.27], [9.17, 0.24, 1.08], [10.51, 2.59, 3.0]]}}, "density": {"method": "The volume that VASP's r²SCAN+rVV10 gave after the learned potential's quench.", "known_error": "It was 4% from the measured density (root mean square) in 45 oxide glasses and dense films.", "g_per_cm3": 4.81}, "thermal_conductivity": {"method": "Calculated by the harmonic theory of Allen and Feldman, in r²SCAN+rVV10 without spin, by our plane-wave PAW DFT code. That relaxed the cell's atoms again at its volume, to 0.003 eV/Å, and found its force constants by perturbation theory, at 500 eV and Γ. They were interpolated to 4×4×4 wavevectors, with the long-ranged forces of the Born charges. A mode's diffusivity sums its couplings to the others by the heat flux, and we gave that sum's delta function a Gaussian's standard deviation of 1.1 meV, which is four spacings of the lower half of the modes. The modes have Bose–Einstein statistics, and the structure is frozen at every temperature. Anharmonicity, the long free paths of sound waves, any electrons' heat and a film's interfaces are left out.", "known_error": "It usually reads low, and it failed its check on films. For about 55 bulk oxide glasses at room temperature, it gave a median 0.8 of the measured value, and 0.65 to 1.1 for eight in ten. About a quarter of those were measured as diffusivities, which we multiplied by our own heat capacities. For 19 oxide and nitride films the median was 0.8 too, but that range was 0.5 to 1.6, and it predicted the changes between one laboratory's films no better than assuming none. In–Zn and In–Ga–Zn oxides read 0.45 to 0.75, and no oxide of Hf or Zr could be checked. Other temperatures are nearly unchecked, and the cold values can be much lower still, as Si₃N₄'s was at 100 K.", "cautions": ["Some of these results are doubtful; see the notes after them."], "at_300_k_w_per_m_k": 0.689, "along_x_y_and_z_at_300_k_w_per_m_k": [0.688, 0.686, 0.693], "by_temperature_w_per_m_k": {"100 K": 0.415, "150 K": 0.531, "200 K": 0.605, "250 K": 0.655, "300 K": 0.689, "400 K": 0.732, "500 K": 0.755, "600 K": 0.769}, "notes_on_the_results": {"cautions": ["In this cell, some interpolated modes away from Γ are imaginary, and are left out."]}}, "dielectric_response": {"method": "Perturbation theory in r²SCAN+rVV10 by our DFT code, on a shifted 2×2×2 mesh, with the ions' part from the harmonic modes at Γ. One soft mode can dominate that part in a cell.", "known_error": "These weren't themselves checked against measurements. In 356 oxide cells both constants were a median 2% above those of a method in VASP, whose static constant erred by about 25% against measured oxides. That one was 1.6 to 1.8 times too high for five of nine films with much La or Zr, and only 0.4 to 0.6 of the four highest measured constants, those of Nb₂O₅, SrTa₂O₆, LaLuO₃ and a bismuth borate.", "electronic_dielectric_constant": 3.45, "static_dielectric_constant": 10.6, "mean_born_charges_e": {"Ga": 2.77, "Ge": 3.25, "Mg": 2.13, "O": -1.86, "Zn": 2.08}}, "run_times": ["r²SCAN+rVV10 relaxation, perturbation theory with a field and Allen–Feldman sums in our DFT code (98 atoms): 624 s on 16 vCPUs (AMD EPYC)."]}